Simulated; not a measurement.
{"formula": "KIn(TeO3)2", "space_group": "Pnma", "property": "phonon spectrum", "method": {"name": "harmonic phonons by finite displacements in r²SCAN", "program": "The DFT code for the forces and phonopy 4.13 for the interpolation, with our own scripts for the force constants and sums", "known_error": "In our tests of r²SCAN on insulators without moments, the highest optical frequency at Γ, without any longitudinal shift, was typically 1.3% from the measured one (91 crystals) and the entropy at 298 K 1.2% (62), with nine in ten within about 6 and 4%, but one soft polar mode was 30% too low."}, "notes": ["The force constants are from frozen waves at 8 distinct wavevectors, on a superlattice that is at least 11 Å across.", "The LO–TO splitting is from Born charges and ε∞ found by perturbation theory with r²SCAN.", "The optical frequencies at Γ are without the shift of the longitudinal modes.", "The sums over the modes are given whether or not the crystal survives to each temperature, and leave out anharmonicity and thermal expansion.", "An instability between the calculated wavevectors could be missed, as could a weak one to a uniform strain.", "The Debye temperature is that of a Debye spectrum with the same mean frequency, and can lie far from the usual one, which rests on the sound waves.", "The dispersion's lines are in the reciprocal axes of the conventional cell, and run from Γ up to the wave that doubles the primitive cell. A point with * is interpolated, which is least sure for the lowest branches, and can make a real mode imaginary. At ζ = 0 the longitudinal modes have their shift for that direction. Only the lowest and the highest modes are listed, and … stands for the rest.", "Wavevectors q are in the reciprocal axes of the conventional cell.", "The values leave out spin–orbit coupling.", "The remaining notes are on the crystal's structure and ground state.", "The gap in r²SCAN is typically 20 to 30% too narrow, by our tests."], "structure": {"cell": {"a": 13.387, "b": 5.852, "c": 8.313}, "sites": [["K", "4c", 0.129, 0.25, 0.0024], ["In", "4c", 0.4064, 0.25, 0.7891], ["Te", "4c", 0.1978, 0.25, 0.5122], ["Te", "4c", 0.4255, 0.25, 0.2137], ["O", "4c", 0.3363, 0.25, 0.5531], ["O", "4c", 0.4878, 0.25, 0.012], ["O", "8d", 0.0051, 0.5078, 0.8064], ["O", "8d", 0.2023, 0.005, 0.3676]], "relaxed_in": "r²SCAN", "starting_structure": "a measured one from the Crystallography Open Database"}, "values": {"has_imaginary_modes": false, "highest_frequency_cm-1": 813, "optical_frequencies_at_gamma_cm-1": [44, 53, 53, 57, 57, 59, 66, 66, 71, 71, 74, 77, 84, 87, 88, 90, 91, 93, 94, 95, 100, 102, 109, 110, 118, 119, 121, 121, 125, 126, 126, 127, 132, 132, 138, 141, 142, 142, 147, 150, 151, 157, 160, 162, 164, 169, 169, 169, 178, 178, 181, 183, 184, 194, 201, 211, 217, 217, 227, 258, 266, 267, 272, 276, 286, 287, 298, 303, 305, 315, 326, 328, 328, 332, 339, 345, 346, 346, 351, 368, 369, 369, 371, 385, 388, 401, 404, 425, 427, 446, 455, 456, 457, 652, 665, 665, 668, 668, 670, 695, 699, 703, 703, 708, 710, 711, 720, 731, 735, 765, 771, 783, 783, 802, 802, 805, 807], "highest_longitudinal_frequency_at_gamma_cm-1": 813, "frequencies_at_zone_boundary_cm-1": {"q = (1/2, 0, 0)": [29, 29, 31, 31, 38, 38, 58, 58, 63, 63, 67, 67, 71, 71, 78, 78, 91, 91, 94, 94, 97, 97, 98, 98, 103, 103, 118, 118, 121, 121, 123, 123, 124, 124, 128, 128, 135, 135, 142, 142, 143, 143, 154, 154, 158, 158, 163, 163, 171, 171, 175, 175, 178, 178, 183, 183, 198, 198, 213, 213, 223, 223, 260, 260, 274, 274, 286, 286, 289, 289, 302, 302, 324, 324, 328, 328, 335, 335, 346, 346, 351, 351, 368, 368, 370, 370, 386, 386, 411, 411, 439, 439, 454, 454, 458, 458, 659, 659, 665, 665, 669, 669, 703, 703, 706, 706, 710, 710, 718, 718, 743, 743, 769, 769, 786, 786, 804, 804, 806, 806], "q = (1/2, 0, 1/2)": [34, 34, 43, 43, 47, 47, 56, 56, 69, 69, 71, 71, 78, 78, 79, 79, 81, 81, 88, 88, 92, 92, 92, 92, 110, 110, 114, 114, 120, 120, 125, 125, 128, 128, 130, 130, 143, 143, 145, 145, 150, 150, 150, 150, 160, 160, 160, 160, 160, 160, 175, 175, 176, 176, 184, 184, 193, 193, 215, 215, 225, 225, 263, 263, 271, 271, 280, 280, 284, 284, 312, 312, 322, 322, 327, 327, 342, 342, 344, 344, 360, 360, 367, 367, 373, 373, 382, 382, 420, 420, 424, 424, 446, 446, 459, 459, 666, 666, 668, 668, 683, 683, 686, 686, 706, 706, 707, 707, 718, 718, 735, 735, 769, 769, 788, 788, 806, 806, 810, 810], "q = (0, 0, 1/2)": [37, 37, 41, 41, 49, 49, 57, 57, 60, 60, 73, 73, 73, 73, 82, 82, 86, 86, 88, 88, 93, 93, 94, 94, 108, 108, 113, 113, 119, 119, 126, 126, 129, 129, 130, 130, 142, 142, 146, 146, 150, 150, 150, 150, 155, 155, 159, 159, 165, 165, 175, 175, 175, 175, 186, 186, 194, 194, 216, 216, 224, 224, 262, 262, 273, 273, 280, 280, 285, 285, 312, 312, 320, 320, 325, 325, 341, 341, 346, 346, 357, 357, 373, 373, 374, 374, 382, 382, 411, 411, 427, 427, 448, 448, 460, 460, 665, 665, 668, 668, 675, 675, 700, 700, 705, 705, 708, 708, 711, 711, 738, 738, 767, 767, 789, 789, 805, 805, 810, 810], "q = (0, 1/2, 1/2)": [51, 51, 55, 55, 69, 69, 70, 70, 76, 76, 78, 78, 84, 84, 86, 86, 94, 94, 94, 94, 100, 100, 100, 100, 104, 104, 114, 114, 130, 130, 134, 134, 137, 137, 142, 142, 145, 145, 147, 147, 154, 154, 155, 155, 172, 172, 176, 176, 177, 177, 179, 179, 200, 200, 202, 202, 220, 220, 227, 227, 240, 240, 242, 242, 253, 253, 258, 258, 286, 286, 288, 288, 307, 307, 311, 311, 350, 350, 356, 356, 363, 363, 372, 372, 378, 378, 383, 383, 407, 407, 423, 423, 437, 437, 441, 441, 660, 660, 663, 663, 690, 690, 693, 693, 716, 716, 720, 720, 752, 752, 762, 762, 777, 777, 780, 780, 800, 800, 805, 805], "q = (0, 1/2, 0)": [54, 54, 64, 64, 68, 68, 70, 70, 71, 71, 74, 74, 78, 78, 80, 80, 91, 91, 100, 100, 102, 102, 110, 110, 113, 113, 114, 114, 130, 130, 131, 131, 133, 133, 139, 139, 140, 140, 144, 144, 149, 149, 160, 160, 175, 175, 177, 177, 180, 180, 184, 184, 199, 199, 203, 203, 218, 218, 223, 223, 237, 237, 244, 244, 250, 250, 263, 263, 285, 285, 294, 294, 308, 308, 310, 310, 350, 350, 352, 352, 360, 360, 373, 373, 377, 377, 383, 383, 396, 396, 427, 427, 434, 434, 449, 449, 661, 661, 662, 662, 695, 695, 696, 696, 716, 716, 720, 720, 755, 755, 760, 760, 778, 778, 780, 780, 798, 798, 804, 804], "q = (1/2, 1/2, 1/2)": [54, 54, 54, 54, 68, 68, 68, 68, 76, 76, 76, 76, 83, 83, 83, 83, 95, 95, 95, 95, 99, 99, 99, 99, 110, 110, 110, 110, 131, 131, 131, 131, 140, 140, 140, 140, 148, 148, 148, 148, 153, 153, 153, 153, 174, 174, 174, 174, 178, 178, 178, 178, 202, 202, 202, 202, 224, 224, 224, 224, 242, 242, 242, 242, 254, 254, 254, 254, 287, 287, 287, 287, 308, 308, 308, 308, 353, 353, 353, 353, 365, 365, 365, 365, 383, 383, 383, 383, 415, 415, 415, 415, 439, 439, 439, 439, 662, 662, 662, 662, 691, 691, 691, 691, 718, 718, 718, 718, 757, 757, 757, 757, 779, 779, 779, 779, 802, 802, 802, 802], "q = (1/2, 1/2, 0)": [59, 59, 59, 59, 68, 68, 68, 68, 73, 73, 73, 73, 78, 78, 78, 78, 97, 97, 97, 97, 107, 107, 107, 107, 113, 113, 113, 113, 132, 132, 132, 132, 134, 134, 134, 134, 142, 142, 142, 142, 154, 154, 154, 154, 177, 177, 177, 177, 182, 182, 182, 182, 201, 201, 201, 201, 221, 221, 221, 221, 239, 239, 239, 239, 258, 258, 258, 258, 288, 288, 288, 288, 309, 309, 309, 309, 351, 351, 351, 351, 365, 365, 365, 365, 382, 382, 382, 382, 408, 408, 408, 408, 445, 445, 445, 445, 661, 661, 661, 661, 695, 695, 695, 695, 718, 718, 718, 718, 758, 758, 758, 758, 779, 779, 779, 779, 801, 801, 801, 801]}, "dispersion_cm-1": {"(ζ, 0, 0)": {"ζ = 0": [0, 0, 0, 44, 53, 53, 57, 57, 59, 66, 66, 71, 71, 74, 77, 86, 87, "…", 788, 802, 805, 805, 807], "ζ = 1/4*": [15, 16, 20, 43, 44, 45, 58, 58, 62, 65, 67, 70, 71, 71, 73, "…", 787, 803, 805, 806, 807], "ζ = 1/2": [29, 29, 31, 31, 38, 38, 58, 58, 63, 63, 67, 67, 71, 71, 78, 78, 91, 91, 94, 94, 97, 97, 98, 98, 103, 103, 118, 118, 121, 121, "…", 743, 743, 769, 769, 786, 786, 804, 804, 806, 806]}, "(0, ζ, 0)": {"ζ = 0": [0, 0, 0, 44, 53, 53, 57, 57, 59, 66, 69, 71, 71, 74, 77, 84, 87, "…", 798, 801, 802, 805, 807], "ζ = 1/4*": [34, 35, 50, 56, 57, 58, 61, 68, 70, 75, 79, 80, 83, 84, 85, "…", 791, 802, 802, 803, 805], "ζ = 1/2": [54, 54, 64, 64, 68, 68, 70, 70, 71, 71, 74, 74, 78, 78, 80, 80, 91, 91, 100, 100, 102, 102, 110, 110, 113, 113, 114, 114, 130, 130, "…", 760, 760, 778, 778, 780, 780, 799, 799, 804, 804]}, "(0, 0, ζ)": {"ζ = 0": [0, 0, 0, 44, 53, 53, 57, 57, 59, 66, 66, 71, 74, 77, 77, 84, 87, "…", 798, 801, 802, 805, 813], "ζ = 1/4*": [24, 24, 24, 43, 49, 54, 57, 57, 60, 66, 68, 69, 76, 77, 79, "…", 794, 803, 805, 807, 812], "ζ = 1/2": [37, 37, 41, 41, 49, 49, 57, 57, 60, 60, 73, 73, 73, 73, 82, 82, 86, 86, 88, 88, 93, 93, 94, 94, 108, 108, 113, 113, 119, 119, "…", 738, 738, 767, 767, 789, 789, 805, 805, 810, 810]}}, "density_of_states": {"bin_width_cm-1": 50, "percent_of_modes": [2, 16, 16, 13, 6, 7, 6, 8, 6, 1, 0, 0, 0, 7, 5, 6, 3]}, "mean_frequency_cm-1": 311, "mean_frequency_by_element_cm-1": {"K": 130, "In": 167, "Te": 180, "O": 409}, "debye_temperature_of_the_mean_frequency_K": 596, "widest_gap_cm-1": 187, "branch_groups": [{"branches": 88, "range_cm-1": [0, 388], "kinetic_energy_percent": {"O": 49, "Te": 24, "K": 14, "In": 13}}, {"branches": 8, "range_cm-1": [396, 465], "kinetic_energy_percent": {"O": 86}}, {"branches": 24, "range_cm-1": [652, 813], "kinetic_energy_percent": {"O": 91}}], "zero_point_energy_meV_per_atom": 57.8, "vibrational_free_energy_meV_per_atom": {"50 K": 57, "100 K": 54, "200 K": 40, "298 K": 18, "600 K": -88, "1000 K": -285}, "vibrational_entropy_J_per_K_mol_atoms": {"50 K": 2.8, "100 K": 8.5, "200 K": 18.2, "298 K": 25.6, "600 K": 40.9, "1000 K": 53.1}, "isochoric_heat_capacity_J_per_K_mol_atoms": {"50 K": 5.4, "100 K": 11.0, "200 K": 17.0, "298 K": 20.0, "600 K": 23.3, "1000 K": 24.3}, "isochoric_specific_heat_at_298_K_J_per_g_K": 0.395, "mean_on_site_force_constant_N_per_m": {"K": 42, "In": 249, "Te": 512, "O": 210}, "rms_displacement_along_one_axis_at_298_K_Å": {"K": 0.125, "In": 0.085, "Te": 0.093, "O": 0.122}, "rms_displacement_along_one_axis_at_0_K_Å": {"K": 0.06, "In": 0.035, "Te": 0.037, "O": 0.065}, "rms_displacement_by_axis_at_298_K_Å": {"K": {"a": 0.124, "b": 0.117, "c": 0.134}, "In": {"a": 0.089, "b": 0.076, "c": 0.09}, "Te": {"a": 0.088, "b": 0.087, "c": 0.104}, "O": {"a": 0.12, "b": 0.112, "c": 0.132}}}, "ground_state": {"method": "r²SCAN", "program": "dft", "energy_above_hull_meV_per_atom": 0, "magnetic_order": "none"}, "notes_on_the_results": {"notes": ["The zone's boundary is listed only where a wave doubles the cell. The softest mode there has 52% of its kinetic energy on Te, 22% on In and 19% on O, and moves the atoms mostly along c."]}, "run_times": {"this_property": ["r²SCAN single point, 152 runs: from 14 s (40 atoms, 32 k-points) to 77 s (80 atoms, 16 k-points) on 16 vCPUs, summing to 1.7 h.", "r²SCAN DFPT permittivity and Born charges with their ground state (40 atoms, 18 k-points, further k-points of its own for the field's response): 50 s on 16 vCPUs (AMD EPYC).", "phonopy, phonon spectrum and thermal properties from given force constants (40 atoms): 9 s on 4 vCPUs (AMD EPYC).", "phonopy, phonon density of states from given force constants (40 atoms): 4 s on 4 vCPUs (AMD EPYC).", "phonopy, phonon dispersion from given force constants (40 atoms): 3 s on 4 vCPUs (AMD EPYC).", "Together these used 28 vCPU-hours."]}}